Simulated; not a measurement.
{"formula": "Ca2IrCuAl4", "space_group": "Amm2", "property": "optical response and colour of a metal", "method": {"name": "r²SCAN", "program": "dft", "known_error": "In our tests on 21 metals, its reflectance near 633 nm missed the measured one by 4 percentage points in the median, but by 19 to 28 in copper, TiN and AuAl₂, and in an earlier test by 38 in VN."}, "notes": ["The spectrum is that of independent particles, without local fields or spin–orbit coupling. The free electrons' damping isn't calculated, but taken as 0.1 eV. The transitions between bands are smeared by 0.1 eV, and their lifetimes, which would smooth peaks and dips, are left out.", "A reflectance is a flat surface's at normal incidence, and the colour is that of its mirror reflection in daylight. They and ε are means over polarisations. The film is free-standing and has that mean ε, and the sunlight is AM1.5G. The sphere is far smaller than the wavelength, and a value for a range is a mean over photon energy. The dip is the lowest clear local minimum from 390 to 750 nm, and its place is only rough.", "The lowest plasmon is taken as the first energy at which ε₁ rises through zero with an ε₂ under 2, or under 5 if that zero is sharp. The strongest peak of energy loss can lie far higher. Over 8 eV ε₁ often grazes zero, so the plasmon can be many eV wide, and another zero could have counted. Its energy hasn't been tested against measurement."], "values": {"unscreened_plasma_energy_of_free_electrons_eV": 4.16, "least_unscreened_plasma_energy_over_polarisations_eV": 3.44, "polarisation_of_plasmon_and_onset": "along b", "lowest_plasmon_eV": 14.35, "interband_onset_eV": null, "reflectance_percent": {"450 nm": 47, "550 nm": 48, "633 nm": 55, "650 nm": 56}, "permittivity_at_633_nm": {"ε1": -3.9, "ε2": 12}, "dip_in_reflectance": {"wavelength_nm": 500, "reflectance_percent": 44}, "interband_ε2": {"0.5 eV": 87, "0.75 eV": 51, "1 eV": 29, "1.25 eV": 21, "1.5 eV": 18, "2 eV": 12, "3 eV": 12, "5 eV": 5.1}, "plasmonic_quality_−ε1/ε2_at_633_nm": 0.32, "colour_CIELAB": {"L*": 75, "a*": 6, "b*": 3, "C*": 7}, "sunlight_absorbed_by_an_opaque_piece_percent": 40, "daylight_through_a_10_nm_film_percent": 36, "width_of_hyperbolic_range_eV": 0.0, "absorption_of_a_small_sphere_in_water_um2_per_um3": {"400 to 700 nm": 21, "700 to 1350 nm": 6.0}, "mean_interband_ε2_from_800_to_2500_nm": 38}, "structure": {"cell": {"a": 7.151, "b": 4.128, "c": 10.572}, "sites": [["Ca", "2a", 0, 0, 0], ["Ca", "2b", 0.5, 0, 0.1105], ["Ir", "2a", 0, 0, 0.2737], ["Cu", "2b", 0.5, 0, 0.8357], ["Al", "4c", 0.1923, 0, 0.724], ["Al", "4c", 0.3097, 0, 0.3891]], "relaxed_in": "r²SCAN", "starting_structure": "a calculated one from the Open Quantum Materials Database"}, "ground_state": {"method": "r²SCAN", "program": "dft", "energy_above_hull_meV_per_atom": 17, "magnetic_order": "none"}, "notes_on_the_results": {"notes": ["The free electrons' plasma energy is 4.16 eV (3.8 along a, 5.0 along b and 3.4 along c). The plasmon is given for light polarised along b, where the crystal conducts best. With the transitions between bands, the lowest plasmon lies at 14.35 eV, where that polarisation's ε₁ rises through zero and ε₂, with the free electrons' part, is 0.48.", "For light polarised along b, the ε₂ of the transitions between bands is already over 1 at 0.3 eV, the lowest energy that is looked at, so no onset is given. A clear window, in which it stays under 1 just above the plasmon, is looked for only where the plasmon lies under 5 eV.", "At 633 nm, by axis, ε is −6.5 + 11i along a, −6.3 + 11i along b and 1.0 + 15i along c. Depending on the polarisation, it reflects 59% along a, 59% along b and 48% along c, a contrast of 11 points.", "The absorption of a small sphere of it in water has no strong, clear peak between 0.5 and 5 eV, but rises to 96 μm² per μm³ by 5 eV. The sphere's plasmon needs ε₁ near −3.5 and a small ε₂.", "From 2.35 eV to 2.97 eV, ε₁ is negative for one polarisation and positive for another, and that is the widest of several such stretches. But to count as hyperbolic it has to be larger in size than ε₂ in both, and no such range is 0.05 eV wide. Within that stretch it comes nearest at 2.68 eV, where ε is 0.88 + 12i along a, −1.0 + 13i along b and 0.07 + 12i along c."]}, "run_times": {"this_property": ["r²SCAN single point with independent-particle optics (8 atoms, 384 k-points, 97 bands, k·p interpolation between the k-points): 97 s on 4 vCPUs (AMD EPYC)."]}}